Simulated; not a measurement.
{"formula": "K5AtCl4", "space_group": "R-3m", "property": "relaxed structure and formation energy", "method": {"name": "r²SCAN+rVV10", "program": "our DFT code", "known_error": "On compounds with a large volume per atom in our tests, it missed measured formation enthalpies by 0.06 eV per atom and volumes by 1.7% on average."}, "notes": ["A learned potential took the relaxation's first steps, and DFT finished it. No distortion of lower symmetry was looked for, except any that an order of spins or orbitals brings, so the crystal may be unstable against one.", "The values with spin–orbit coupling rest on a further run, with no atom moved. All the others leave it out. In our tests on six compounds, our DFT code and VASP differed by 0.01 eV per atom on average in the coupling's effect on the formation energy.", "The hull is built from a list of measured and predicted phases of these elements, in the same method. Most of those were relaxed by a learned potential and then loosely by DFT, which in a few left the potential's cell as it was.", "A label such as K1 counts that element's sites, in the structure's order.", "The formation energy is relative to bcc K, solid At₂ (a calculated form, as the solid has never been made) and Cl₂ molecules.", "Our list of phases has no other structure of this formula, so none was compared.", "Nearly all the compounds of At from which the hull is built are copies of like elements' compounds, so a missing competing phase is likelier than usual.", "Spin–orbit coupling, left out unless a result names it, is strong in At. In our r²SCAN tests it raised four astatides' formation energies by 0.2 eV per At atom, lowered KAtF₄'s by as much, and narrowed the astatides' gaps by up to 0.9 eV.", "Astatine has no stable isotope, so this crystal is radioactive.", "The gap in r²SCAN+rVV10 is typically 20 to 30% too narrow, by our tests.", "With spin–orbit coupling a gap in r²SCAN+rVV10 is usually too narrow, so it needn't be nearer the real one than the gap without."], "structure": {"cell": {"a": 4.539, "c": 55.701}, "sites": [["K", "3a", 0, 0, 0], ["K", "6c", 0, 0, 0.2084], ["K", "6c", 0, 0, 0.3957], ["At", "3b", 0, 0, 0.5], ["Cl", "6c", 0, 0, 0.0936], ["Cl", "6c", 0, 0, 0.3022]], "relaxed_in": "r²SCAN+rVV10", "before_relaxation": {"source": "a guess, made by putting other elements into another crystal's structure, with its cell estimated from like compounds, by learned potentials and a fit to DFT's volumes", "space_group": "R-3m", "cell": {"a": 4.565, "c": 56.411}, "sites": [["K", "3a", 0, 0, 0], ["K", "6c", 0, 0, 0.2095], ["K", "6c", 0, 0, 0.3953], ["At", "3b", 0, 0, 0.5], ["Cl", "6c", 0, 0, 0.0926], ["Cl", "6c", 0, 0, 0.3025]]}}, "values": {"formation_energy_eV_per_atom": -2.112, "energy_above_hull_meV_per_atom": 16, "band_gap_eV": 3.37, "gap_is_direct": true, "least_direct_gap_eV": 3.37, "density_g_per_cm3": 2.74, "volume_Å3_per_atom": 33.13, "magnetic_order": "none", "formation_energy_with_spin_orbit_eV_per_atom": -2.089, "band_gap_with_spin_orbit_eV": 2.5, "least_direct_gap_with_spin_orbit_eV": 2.5, "dimensions_of_bonding": 3, "is_polar": false, "nearest_neighbours_Å": {"K–Cl": 3.14, "K–At": 3.5}, "neighbours": {"K1": "6 Cl at 3.14 Å [KCl₆ octahedron]", "K2": "3 Cl at 3.15 Å and 3 At at 3.50 Å [KCl₃At₃ octahedron, angles 81 to 93°]", "K3": "6 Cl (3 at 3.14 and 3 at 3.15 Å) [KCl₆ octahedron]", "At": "6 K at 3.50 Å", "Cl1": "6 K at 3.15 Å", "Cl2": "6 K at 3.14 Å"}, "lowest_mixture_of_other_formulas": [{"formula": "KCl", "space_group": "Fm-3m", "share_of_atoms": 0.8, "formation_energy_eV_per_atom": -2.288, "structure_is_from": "the Materials Project"}, {"formula": "KAt", "space_group": "Fm-3m", "share_of_atoms": 0.2, "formation_energy_eV_per_atom": -1.491, "structure_is_by_analogy": true}], "energy_above_that_mixture_meV_per_atom": 16}, "notes_on_the_results": {"notes": ["The relaxed crystal is itself among the listed phases, one built by analogy with a form of K₅ICl₄.", "No moments survive from a start with parallel spins.", "The band gap is direct, at Γ."]}, "run_times": {"relaxation_and_ground_state": ["The learned potential PET-MAD, first guess at the structure, which DFT may not use (10 atoms): 11 s on 4 vCPUs (AMD EPYC).", "Our DFT code, r²SCAN+rVV10 single point, 3 runs (10 atoms): from 10 s (25 k-points) to 26 s (25 k-points, spin-polarised) on 4 vCPUs (AMD EPYC), summing to 48 s.", "Our DFT code, r²SCAN+rVV10 relaxation (10 atoms, 25 k-points, 7 steps): 56 s on 4 vCPUs (AMD EPYC).", "Our DFT code, r²SCAN+rVV10 single point with band energies, 2 runs (10 atoms, 25 k-points): 9 s (bands at 8 k-points) and 18 s (bands at 35 k-points) on 4 vCPUs.", "Our DFT code, r²SCAN+rVV10+SOC single point with band energies, 2 runs (10 atoms, 25 k-points): 29 s (bands at 8 k-points) and 50 s (with a search for the band edges over many further k-points) on 16 vCPUs.", "Together these used 31 vCPU-minutes."]}}